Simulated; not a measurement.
{"material": "amorphous Ge₃₈Sb₁₉S₄₃", "nominal_atomic_percent": {"Ge": 38.0, "S": 43.0, "Sb": 19.0}, "how_its_cells_were_made": "A learned potential (a NEP) cooled 6 melts of about 100 atoms (starting temperature 1200 K) at 0.7 K/ps, under 0.3 GPa, and another, PET-MAD, annealed them. VASP, in r²SCAN+rVV10 without spin, then relaxed each glass's atoms and volume at 0 K. The melts were cooled under a load, which was chosen to bring six trial glasses near their measured densities. So fast a quench leaves more disorder than a real glass has, and the composition may really crystallise or unmix.", "cell": "Number 6 of 6. One cell's values scatter about the glass's.", "atoms_in_the_cell": {"Ge": 39, "S": 44, "Sb": 20}, "structure": {"method": "A learned potential's quench, last relaxed in r²SCAN+rVV10 by our DFT code.", "cubic_cell_side_angstrom": 13.776, "positions_angstrom": {"Ge": [[10.97, 7.41, 2.94], [7.5, 7.66, 2.27], [11.75, 4.34, 11.42], [3.4, 3.06, 3.99], [5.69, 9.37, 1.8], [1.74, 2.02, 2.41], [9.52, 1.12, 7.82], [9.83, 3.2, 5.25], [2.82, 0.98, 6.86], [0.72, 5.73, 1.81], [5.66, 7.56, 13.3], [10.25, 2.27, 0.12], [0.62, 8.15, 12.29], [3.6, 9.82, 10.13], [12.12, 10.15, 13.77], [11.3, 3.31, 2.09], [8.95, 8.8, 10.36], [10.88, 4.63, 9.03], [6.71, 4.58, 4.99], [2.06, 7.42, 0.48], [2.89, 7.41, 8.27], [2.45, 4.56, 5.68], [2.44, 8.5, 4.24], [1.12, 11.98, 4.87], [11.96, 5.59, 1.49], [0.59, 6.34, 10.5], [7.76, 6.83, 4.59], [5.22, 9.47, 5.97], [9.08, 11.24, 7.59], [4.02, 4.16, 0.79], [6.04, 6.73, 10.84], [13.13, 5.68, 8.4], [0.75, 11.76, 2.35], [2.23, 11.78, 12.4], [10.67, 7.7, 7.76], [2.63, 0.64, 0.47], [2.39, 12.55, 8.07], [7.84, 10.59, 4.42], [12.39, 11.16, 7.67]], "S": [[5.09, 0.61, 6.66], [8.52, 9.14, 12.51], [6.94, 6.11, 0.79], [1.59, 3.81, 0.87], [10.57, 12.68, 8.45], [2.74, 5.89, 10.0], [4.53, 7.48, 4.84], [0.03, 9.64, 1.83], [5.24, 0.21, 2.61], [8.3, 3.99, 6.66], [3.24, 8.78, 1.94], [3.68, 6.15, 13.26], [7.5, 8.69, 5.93], [0.19, 4.6, 11.9], [1.66, 9.21, 9.36], [4.2, 11.77, 9.24], [0.55, 12.72, 9.44], [12.29, 7.91, 13.15], [10.01, 6.62, 4.8], [11.85, 4.13, 5.6], [5.42, 10.62, 3.84], [4.22, 4.89, 2.91], [6.44, 11.27, 0.85], [8.11, 6.77, 9.9], [9.49, 8.62, 1.74], [5.03, 8.25, 9.24], [9.25, 3.42, 3.1], [1.81, 10.81, 6.65], [11.45, 2.12, 12.03], [2.17, 0.13, 4.72], [2.63, 12.08, 1.12], [3.65, 9.78, 12.33], [7.6, 12.11, 6.23], [12.73, 12.54, 5.59], [10.57, 9.88, 6.54], [11.52, 2.3, 8.63], [12.93, 7.58, 7.22], [11.07, 8.79, 9.88], [7.79, 10.34, 9.17], [0.18, 10.42, 12.22], [8.63, 3.78, 13.23], [10.03, 1.01, 5.55], [3.08, 1.26, 10.06], [0.64, 0.43, 12.99]], "Sb": [[3.88, 2.89, 11.77], [10.34, 5.93, 13.1], [8.97, 0.07, 0.93], [11.06, 11.8, 3.85], [6.55, 1.68, 1.12], [4.73, 5.72, 6.62], [5.71, 1.7, 4.58], [8.36, 3.26, 10.72], [0.7, 1.18, 10.58], [13.01, 1.64, 3.34], [5.28, 0.53, 12.6], [6.9, 11.02, 12.22], [7.26, 0.64, 10.52], [9.11, 12.87, 12.03], [12.96, 2.14, 6.57], [12.37, 13.16, 1.66], [12.58, 9.3, 3.99], [1.22, 3.72, 7.87], [5.73, 4.17, 9.94], [0.81, 6.28, 4.41]]}}, "density": {"method": "The volume that VASP's r²SCAN+rVV10 gave after the learned potential's quench.", "known_error": "It was about 4% under the measured density in 32 chalcogenide glasses and films.", "g_per_cm3": 4.24}, "thermal_conductivity": {"method": "Calculated by the harmonic theory of Allen and Feldman, in r²SCAN+rVV10 without spin, by our plane-wave PAW DFT code. That relaxed the cell's atoms again at its volume, to 0.003 eV/Å, and found its force constants by perturbation theory, at 300 eV and Γ. They were interpolated to 4×4×4 wavevectors. The long-ranged forces of the Born charges are left out in this cell, where the filled and empty levels at that k-point, which may be a defect's, lie within 0.5 eV, and the levels there are smeared by 0.05 eV. A mode's diffusivity sums its couplings to the others by the heat flux, and we gave that sum's delta function a Gaussian's standard deviation of 0.5 meV, which is four spacings of the lower half of the modes. The modes have Bose–Einstein statistics, and the structure is frozen at every temperature. Anharmonicity, the long free paths of sound waves, any electrons' heat and a film's interfaces are left out.", "known_error": "It usually reads low, and it failed its check on changes. For about 35 chalcogenide glasses and films at room temperature, it gave a median of about 0.75 of the measured value, and 0.6 to 1.15 for eight in ten. Most bulk selenides read about 0.7, as did Ge₂Sb₂Te₅, the best-measured film, while one laboratory's films and two Te-rich glasses mostly read high. It followed the changes among bulk Ge–Ga–Se glasses, but among like tellurides it did worse than assuming none. Other temperatures are unchecked, and many such glasses soften or crystallise below 600 K.", "at_300_k_w_per_m_k": 0.207, "along_x_y_and_z_at_300_k_w_per_m_k": [0.19, 0.212, 0.221], "by_temperature_w_per_m_k": {"100 K": 0.179, "150 K": 0.195, "200 K": 0.202, "250 K": 0.205, "300 K": 0.207, "400 K": 0.21, "500 K": 0.211, "600 K": 0.211}}, "run_times": ["r²SCAN+rVV10 relaxation, perturbation theory and Allen–Feldman sums in our DFT code (103 atoms): 715 s on 16 vCPUs (AMD EPYC)."]}